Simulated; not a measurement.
{"formula": "Fe2Al", "space_group": "C2/m", "property": "magnetic ground state among collinear orders", "method": {"name": "r²SCAN", "program": "dft", "known_error": "On metals of V to Ni other than oxides and halides in our tests, it told rightly whether a magnet has a net moment or is an antiferromagnet in 82 of 96, made strong magnets' net moments 14% too large on average, and gave moments to 13 of 22 that have no magnetic order. Its competing phases and elements may have used any of our builds. Put on one zero, their energies agreed within 0.13 meV per atom in nine of ten, but about one magnetic run in fifty ended in another state."}, "notes": ["The moments are spins alone, and a site's is that within a sphere whose radius is about 0.4 of its atom's shortest bond.", "A label such as Fe1 counts that element's sites, in the structure's order.", "Moments that are too large can reverse the polarisation's sign, as they do in iron.", "r²SCAN puts the magnetic metals Cr, Fe and Co too low in energy beside many of their compounds, so one that has been made can seem unstable, most of all where that element is among its competing phases.", "In our tests r²SCAN made most magnetic metals' net moments too large, a few by over half. A weak moment can be several times too large, and even a large one may not be real."], "caution": "Some of these results are doubtful; see the notes after them.", "structure": {"cell": {"a": 9.232, "b": 3.084, "c": 5.557, "beta": 108.35}, "sites": [["Fe", "4i", 0.0089, 0, 0.243], ["Fe", "4i", 0.338, 0, 0.9267], ["Al", "4i", 0.3386, 0, 0.4011]], "relaxed_in": "r²SCAN", "starting_structure": "a calculated one from the Alexandria database"}, "values": {"magnetic_order": "ferromagnetic", "kind_of_order_is_decided_in_this_method": true, "net_moment_μB_per_formula_unit": 5.02, "magnetisation_T": 1.56, "site_moments_μB": {"Fe1": 2.61, "Fe2": 2.71, "Al": -0.1}, "spin_polarisation_at_fermi_level_percent": -35, "list_of_orders": [{"order": "parallel spins", "energy_meV_per_magnetic_atom": 0}, {"order": "spins opposed in none of the Fe1–Fe2 pairs at 2.47 Å, none at 2.50 Å, none of the Fe2–Fe2 pairs at 2.55 Å and all of the Fe1–Fe1 pairs at 2.91 Å", "energy_meV_per_magnetic_atom": 29}, {"order": "spins opposed in none of the Fe1–Fe2 pairs at 2.47 Å, none at 2.50 Å, all of the Fe2–Fe2 pairs at 2.55 Å and none of the Fe1–Fe1 pairs at 2.91 Å", "energy_meV_per_magnetic_atom": 84}, {"order": "spins opposed in all of the Fe1–Fe2 pairs at 2.47 Å, none at 2.50 Å, none of the Fe2–Fe2 pairs at 2.55 Å and none of the Fe1–Fe1 pairs at 2.91 Å", "energy_meV_per_magnetic_atom": 183}]}, "ground_state": {"method": "r²SCAN", "program": "dft", "energy_above_hull_meV_per_atom": 52}, "notes_on_the_results": {"notes": ["By their coarse meshes of k-points, the list's energies can be several meV off.", "The polarisation is averaged over about 0.1 eV, and is negative since it favours the minority spin.", "The crystal lies 52 meV per atom above another structure of this formula, one from Alexandria in space group P-3m1.", "This is the lowest state found from 25 collinear starts. The list's distances and energies, per Fe, are from rougher runs with fewer k-points, on the structure relaxed from parallel spins. With the two compared states relaxed and with the full k-points, the best other state lies 22 meV per Fe higher. The list leaves out further states, from +112 up."]}}